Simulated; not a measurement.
{"title": "Dissociative adsorption, on bare Rh(111): N₂H₄ dissociates at a bond to H", "sort": "dissociative adsorption", "process": "Steps of this sort occur in chemical vapour and atomic layer deposition. These molecules and this surface are one of many combinations that were calculated for comparison, and need not be a working process.", "equation": "N₂H₄ → NHNH₂* + H*", "notation": "A star marks what is bound to the surface.", "surface": "bare Rh(111)", "molecules": ["N₂H₄, hydrazine"], "series": [{"series": "on several surfaces: N₂H₄ dissociates at a bond to H", "what_changes": "the surface", "here": "bare Rh(111)"}, {"series": "on bare Rh(111): HY dissociates at a bond to H", "what_changes": "the molecule HY", "here": "N₂H₄"}], "method": {"slab": "The slab was cut from the bulk crystal, with 4 atomic layers. The lowest 2 are held at the bulk's places. The cell has r²SCAN+rVV10's own lattice constants. For this record DFT relaxed all but the 32 held atoms of the slab's 64 (Rh₆₄), in a periodic cell of 10.71 by 10.71 Å at 120° (0.99 nm²) that is 22.5 Å high.", "dft": "Plane-wave PAW DFT in our DFT code, with a cutoff of 510 eV (around which the plane waves fade out), a 3×3 mesh of k-points centred on Γ, Gaussian smearing of 0.2 eV and a dipole correction. Each gas is one molecule in a box, at the same cutoff. Structures were converged on r²SCAN+rVV10's own forces, to 0.03 eV/Å unless a doubt says otherwise, by our optimiser, in which a learned potential only chooses the next point. Each energy is then a single point with a search for lower electronic states, magnetic ones included. That search keeps the metal's magnetic order. The values in rev-vdW-DF2 and RPBE are such single points on r²SCAN+rVV10's structures, and not those methods' own minima or saddles. RPBE has no dispersion term, so can put a state that dispersion binds, as it does a large adsorbed molecule, far too high.", "search": "Paths were searched with the potential PET-MAD (PET-MAD-S 1.6, learned from r²SCAN without spin), with D3(BJ) added. From 2 choices of reacting atoms it relaxed 219 poses with the bonds half made, tried to climb from 31 of them to saddles, and drove the bonds from 20 other starts, and found 51 paths, repeats included. The choices were of these sorts: over one Rh atom; with the molecule's H brought to a Rh atom bonded to nine Rh, and its N to a Rh atom bonded to nine Rh. A second learned potential made 157 further searches for saddles and relaxed 200 poses of the adsorbed gas. The path that is given began as the second potential's proposal. 6 of the lowest paths were then tried in DFT. The record gives one that runs downhill from the gas if there is one, and otherwise the lowest, preferring those without side reactions. Each saddle has a negative curvature in DFT, and was followed down on both sides. A lower path, or another reaction altogether, may exist. Any barrier between the gas and the path's start wasn't searched for in DFT.", "zero_point_terms": "They are harmonic, from the vibrations of 8 atoms at and around the reacting bonds, with all the others held. Each is for r²SCAN+rVV10's own states, and needn't suit a method whose value is between others."}, "known_errors": ["This sort of step missed our check against measurements. Against 10 barriers from the gas to the dissociation of H₂, CH₄ and NH₃ on elemental metals, derived from experiments, r²SCAN+rVV10 was off by 0.34 eV on average (55% of their mean size), and too low in 9. Of 24 differences over 0.3 eV between those cases, r²SCAN+rVV10 had the right sign in 24, and was off by 0.26 eV (35%) on average. Most of the references are for a rigid face, where ours relaxes. That of H₂ on Ru is on the way in from the gas, where ours is a later saddle. No precursor was checked.", "In 97 random steps of this kind, searched with one potential, a second search with twice the tries found a path more than 0.1 eV lower, or one with no barrier, in 16, where barriers averaged 0.9 eV. Three slower ones hadn't ended, and neither search can find a mechanism that wasn't among its routes.", "On our structures, mostly of non-metals, VASP's single points repeated 133 of r²SCAN+rVV10's barriers to 0.008 eV on average (1% of their mean size), and 159 reaction energies to 0.012 eV (1%). A finer k-mesh moved such values by under 0.01 eV on average (under 1%), and by 0.17 eV at most.", "Energies are electronic ones, extrapolated to no smearing, with no zero-point, thermal or entropy terms and no spin–orbit coupling. They hold for this slab and coverage, and the slab's size wasn't varied for this case."], "doubts": ["Some of these results are doubtful; see the notes after them."], "reacting_bonds": {"site_and_mechanism": "with the molecule's H brought to a Rh atom bonded to nine Rh, and its N to a Rh atom bonded to nine Rh (as the search began, since a pair that it drew together doesn't meet on the path)", "bonds_to_break": ["H67–N65"], "pairs_that_the_search_drew_together": ["H67–Rh55", "N65–Rh56"]}, "outcome": "One saddle was found on the path.", "values": [{"quantity": "barrier", "definition": "The energy of the saddle less that of the path's start.", "eV": {"r²SCAN+rVV10": 0.89, "rev-vdW-DF2": 0.84, "RPBE": 0.88}, "agreement": "The slab's 2 methods with dispersion span 0.05 eV, or 6% of r²SCAN+rVV10's value.", "zero_point_term_to_add_eV": {"r²SCAN+rVV10": -0.23}}, {"quantity": "saddle's energy from the gas", "definition": "The energy of the saddle less that of the reactants apart. It's negative where the saddle lies below the gas's level.", "eV": {"r²SCAN+rVV10": -0.84, "rev-vdW-DF2": -0.71, "RPBE": 0.31}, "agreement": "The slab's 2 methods with dispersion agree on the sign, and span 0.13 eV, or 15% of r²SCAN+rVV10's value. RPBE, without dispersion, has the opposite sign to r²SCAN+rVV10.", "zero_point_term_to_add_eV": {"r²SCAN+rVV10": -0.15}}, {"quantity": "reverse barrier", "definition": "The energy of the saddle less that of the path's end.", "eV": {"r²SCAN+rVV10": 0.84, "rev-vdW-DF2": 0.75, "RPBE": 0.79}, "agreement": "The slab's 2 methods with dispersion span 0.09 eV, or 11% of r²SCAN+rVV10's value.", "zero_point_term_to_add_eV": {"r²SCAN+rVV10": -0.04}}, {"quantity": "adsorption energy", "definition": "The energy of the path's start less that of the reactants apart. It's negative where the gas binds, before it reacts. Only places near the reacting sites were searched.", "eV": {"r²SCAN+rVV10": -1.72, "rev-vdW-DF2": -1.55, "RPBE": -0.58}, "agreement": "The slab's 2 methods with dispersion agree on the sign, and span 0.17 eV, or 10% of r²SCAN+rVV10's value. RPBE, without dispersion, has the same sign as r²SCAN+rVV10.", "zero_point_term_to_add_eV": {"r²SCAN+rVV10": 0.08}}, {"quantity": "reaction energy", "definition": "The energy of the path's end less that of the reactants apart. It's negative where the step releases energy. The product is the minimum in which this path ends, and may not be the lowest.", "eV": {"r²SCAN+rVV10": -1.68, "rev-vdW-DF2": -1.47, "RPBE": -0.48}, "agreement": "The slab's 2 methods with dispersion agree on the sign, and span 0.21 eV, or 12% of r²SCAN+rVV10's value. RPBE, without dispersion, has the same sign as r²SCAN+rVV10.", "zero_point_term_to_add_eV": {"r²SCAN+rVV10": -0.11}}, {"quantity": "reaction energy to the lowest product found", "definition": "The same equation's energy, to the lowest product of a separate search over sites and conformers, which a learned potential proposed and DFT relaxed. No path to that product was calculated. This case's series take this value. Its route or site, before it relaxed: with the molecule's H brought to a Rh atom bonded to nine Rh, and its N to a Rh atom bonded to nine Rh. In it N65 is bonded to H68, N66, Rh56 and Rh53; H67 is bonded to Rh55, Rh50 and Rh51.", "eV": {"r²SCAN+rVV10": -2.19, "rev-vdW-DF2": -1.94, "RPBE": -0.83}, "agreement": "The slab's 2 methods with dispersion agree on the sign, and span 0.25 eV, or 11% of r²SCAN+rVV10's value. RPBE, without dispersion, has the same sign as r²SCAN+rVV10."}], "rate_constants": {"about": "log₁₀ of rates in s⁻¹ over one saddle at one site, by harmonic transition-state theory. Each takes its method's energies, and r²SCAN+rVV10's quantum vibrations of the atoms that the zero-point terms cover, with those under 50 cm⁻¹ raised to that. The spread is that of the methods with dispersion. It isn't the whole error, since tunnelling, other paths, anharmonic motion and the other atoms' entropy are left out. None is given where a barrier is too low for the theory, or from a molecule that the method binds by under 3kT. They haven't been checked against measurements, and aren't rates of growth or etching.", "tables": [{"of": "From the path's start over the saddle. The molecule can desorb instead, so this doesn't rank gases by how readily they react.", "rates": [{"celsius": 100, "log10_per_second": {"r²SCAN+rVV10": 3.7, "rev-vdW-DF2": 4.4, "RPBE": 3.8}, "spread_in_decades": 0.7}, {"celsius": 200, "log10_per_second": {"r²SCAN+rVV10": 5.7, "rev-vdW-DF2": 6.2, "RPBE": 5.7}, "spread_in_decades": 0.5}, {"celsius": 300, "log10_per_second": {"r²SCAN+rVV10": 7.0, "rev-vdW-DF2": 7.4, "RPBE": 7.0}, "spread_in_decades": 0.4}, {"celsius": 400, "log10_per_second": {"r²SCAN+rVV10": 7.9, "rev-vdW-DF2": 8.2, "RPBE": 7.9}, "spread_in_decades": 0.3}]}, {"of": "Backwards from the path's end over the saddle.", "rates": [{"celsius": 100, "log10_per_second": {"r²SCAN+rVV10": 1.7, "rev-vdW-DF2": 3.0, "RPBE": 2.5}, "spread_in_decades": 1.3}, {"celsius": 200, "log10_per_second": {"r²SCAN+rVV10": 4.1, "rev-vdW-DF2": 5.1, "RPBE": 4.7}, "spread_in_decades": 1.0}, {"celsius": 300, "log10_per_second": {"r²SCAN+rVV10": 5.6, "rev-vdW-DF2": 6.5, "RPBE": 6.1}, "spread_in_decades": 0.9}, {"celsius": 400, "log10_per_second": {"r²SCAN+rVV10": 6.7, "rev-vdW-DF2": 7.4, "RPBE": 7.2}, "spread_in_decades": 0.7}]}]}, "notes": ["In rev-vdW-DF2 the atoms' moments differ much from r²SCAN+rVV10's in the surface before the step, the path's start, the saddle and the path's end.", "In RPBE the atoms' moments differ much from r²SCAN+rVV10's in the surface before the step, the path's start, the saddle and the path's end."], "states": {"about": "All of these are r²SCAN+rVV10's, unless a key names another method. An atom's number is its place in the cell, and a bonded neighbour is any atom within about 1.3 times the sum of the covalent radii, which at a saddle can be a mere contact. Energies count from the surface before the step, with any arriving gas far away. An imaginary wavenumber is from DFT's curvature along a direction that the optimiser's model gave, so its size is a lower limit. Stiff vibrations are the harmonic ones above 1300 cm⁻¹, of the atoms around the reacting bonds alone. Atoms' moments are Hirshfeld's. Where a molecule has no bound empty level, its LUMO is a state of its box. A d band's centre is taken from 10 eV below the Fermi level to 5 eV above. The dipole is the whole cell's, and is positive where its positive end is on top.", "in_order": [{"state": "the surface before the step", "is": "a minimum", "bonded_neighbours_Å": {"Rh55": "9 Rh at 2.66 to 2.68", "Rh56": "9 Rh at 2.66 to 2.68"}, "bader_charges_e": {"Rh55": -0.05, "Rh56": -0.05}, "moments_muB": {"cell": 0.5, "Rh55": -0.46, "Rh56": -0.46}, "work_function_eV": 5.22, "d_band_centres_from_the_fermi_level_eV": {"Rh55": -1.95, "Rh56": -1.95}, "cell's_moment_by_method_muB": {"r²SCAN+rVV10": 0.5, "rev-vdW-DF2": 0.0, "RPBE": 0.0}, "dipole_e_Å": 0.01}, {"state": "the arriving gas", "is": "a molecule of N₂H₄", "lengths_Å": {"H67–N65": 1.02}, "stiff_vibrations_per_cm": [1305, 1338, 1673, 1686, 3441, 3453, 3547, 3556], "bonded_neighbours_Å": {"N65": "H68 1.01, H67 1.02, N66 1.43", "H67": "N65 1.02"}, "bader_charges_e": {"N65": -0.69, "H67": 0.33}, "homo_lumo_gap_eV": {"r²SCAN+rVV10": 5.77}}, {"state": "the path's start", "is": "a minimum", "energy_eV": -1.72, "lengths_Å": {"H67–N65": 1.02, "H67–Rh55": 3.42, "N65–Rh56": 2.13}, "stiff_vibrations_per_cm": [1384, 1581, 1596, 3388, 3395, 3486, 3496], "bonded_neighbours_Å": {"Rh55": "N66 2.13, 9 Rh at 2.67 to 2.73", "Rh56": "N65 2.13, 9 Rh at 2.67 to 2.73", "N65": "H68 1.02, H67 1.02, N66 1.47, Rh56 2.13", "H67": "N65 1.02"}, "bader_charges_e": {"Rh55": 0.09, "Rh56": 0.09, "N65": -0.7, "H67": 0.42, "sum over the atoms from the gas": 0.26}, "moments_muB": {"cell": 1.18, "Rh55": -0.13, "Rh56": -0.13, "N65": 0.0, "H67": 0.0}, "work_function_eV": 3.68, "dipole_e_Å": 0.86, "other_bonds_since_the_reactants": "Rh55–N66 formed"}, {"state": "the saddle", "is": "a saddle", "energy_eV": -0.84, "lengths_Å": {"H67–N65": 1.55, "H67–Rh55": 2.96, "N65–Rh56": 2.04}, "imaginary_wavenumber_per_cm": 887, "stiff_vibrations_per_cm": [1326, 1594, 3386, 3412, 3478], "bonded_neighbours_Å": {"Rh55": "N66 2.11, 9 Rh at 2.66 to 2.75", "Rh56": "N65 2.04, 9 Rh at 2.66 to 2.74", "N65": "H68 1.02, N66 1.43, Rh56 2.04", "H67": "Rh51 1.67"}, "bader_charges_e": {"Rh55": 0.11, "Rh56": 0.17, "N65": -0.65, "H67": 0.14, "sum over the atoms from the gas": -0.01}, "moments_muB": {"cell": 1.36, "Rh55": -0.12, "Rh56": -0.12, "N65": 0.01, "H67": 0.0}, "work_function_eV": 4.19, "dipole_e_Å": 0.57, "other_bonds_since_the_reactants": "Rh51–H67 and Rh55–N66 formed"}, {"state": "the path's end", "is": "a minimum", "energy_eV": -1.68, "lengths_Å": {"H67–N65": 3.58, "H67–Rh55": 4.18, "N65–Rh56": 2.02}, "stiff_vibrations_per_cm": [1422, 1596, 3369, 3400, 3493], "bonded_neighbours_Å": {"Rh55": "N66 2.09, 9 Rh at 2.67 to 2.73", "Rh56": "N65 2.02, 9 Rh at 2.67 to 2.77", "N65": "H68 1.02, N66 1.43, Rh56 2.02", "H67": "Rh51 1.83, Rh63 1.84, Rh52 1.85"}, "bader_charges_e": {"Rh55": 0.11, "Rh56": 0.18, "N65": -0.6, "H67": -0.17, "sum over the atoms from the gas": -0.29}, "moments_muB": {"cell": 1.07, "Rh55": -0.13, "Rh56": -0.17, "N65": 0.0, "H67": 0.0}, "work_function_eV": 4.47, "dipole_e_Å": 0.42, "other_bonds_since_the_reactants": "Rh51–H67, Rh52–H67, Rh55–N66 and Rh63–H67 formed"}]}, "structures": {"about": "Positions in Å of the reacting groups and the atoms that hold them, with the vacuum along +z. The slab is periodic in its plane, so two bonded atoms may be printed a cell apart. The minima and saddles are r²SCAN+rVV10's.", "the path's start": "Rh51 2.64 1.52 12.47; Rh52 1.33 3.87 12.50; Rh55 5.35 1.55 12.58; Rh56 4.02 3.86 12.58; Rh63 0.00 1.55 12.50; N65 4.25 3.29 14.62; N66 5.13 2.12 14.62; H67 3.33 3.00 14.93; H68 4.62 4.01 15.25; H69 4.76 1.40 15.24; H70 6.06 2.41 14.94", "the saddle": "Rh51 2.62 1.55 12.54; Rh52 1.32 3.88 12.50; Rh55 5.37 1.56 12.58; Rh56 4.04 3.87 12.60; Rh63 -0.01 1.55 12.50; N65 4.10 3.17 14.52; N66 5.07 2.11 14.60; H67 2.89 2.36 13.98; H68 4.21 3.82 15.29; H69 4.69 1.32 15.11; H70 5.94 2.42 15.01", "the path's end": "Rh51 2.67 1.52 12.50; Rh52 1.34 3.89 12.53; Rh55 5.36 1.55 12.59; Rh56 4.06 3.88 12.62; Rh63 -0.03 1.54 12.53; N65 4.57 3.47 14.53; N66 5.06 2.12 14.58; H67 1.35 2.31 13.49; H68 5.35 4.07 14.81; H69 4.34 1.53 14.97; H70 5.92 2.04 15.13"}, "notes_on_the_results": {"doubts": ["In r²SCAN+rVV10 this slab is slightly lower with weak magnetic moments, which are probably an artefact of the functional."]}, "run_times": ["search for the step's paths with the learned potential PET-MAD and D3(BJ) (70 atoms): 1,281 s on 16 vCPUs (Intel Xeon).", "first guesses at the step's saddles with the learned potential PET-MAD and D3(BJ) (70 atoms): 309 s on 16 vCPUs (AMD EPYC).", "searches for saddles and their ends with a learned potential, and not DFT, 3 runs (70 atoms): 7 to 131 s each on one shared H100.", "turning groups about their bonds, with no energies: 2 s on 4 vCPUs (AMD EPYC).", "relaxations with a learned potential, and not DFT, 2 runs (70 atoms): 18 to 23 s each on one shared H100.", "checks of the proposed structures with the learned potential PET-MAD and D3(BJ), 2 runs (70 atoms): 16 to 65 s each on 8 vCPUs (AMD EPYC).", "r²SCAN+rVV10 relaxation in our DFT code, with the learned potential PET-MAD choosing the steps, 9 runs (64 to 70 atoms): 109 to 1,663 s each on 16 vCPUs (AMD EPYC, Intel Xeon).", "r²SCAN+rVV10 single point in our DFT code, with a search for lower electronic states, 12 runs (64 to 70 atoms): 325 to 1,765 s each on 16 vCPUs (AMD EPYC, Intel Xeon).", "r²SCAN+rVV10 relaxation of a molecule in our DFT code, with the learned potential PET-MAD choosing the steps (6 atoms): 12 s on 8 vCPUs (AMD EPYC).", "r²SCAN+rVV10 single point of a molecule in our DFT code, with a search for lower electronic states (6 atoms): 12 s on 8 vCPUs (AMD EPYC).", "r²SCAN+rVV10 search for saddles and their ends in our DFT code, with the learned potential PET-MAD choosing the steps (70 atoms): 5,308 s on 16 vCPUs (AMD EPYC).", "search for the lowest product with the learned potential PET-MAD and D3(BJ) (70 atoms): 288 s on 16 vCPUs (AMD EPYC).", "rev-vdW-DF2 single point in our DFT code, with a search for lower electronic states, 2 runs (64 to 70 atoms): 227 to 541 s each on 16 vCPUs (Intel Xeon).", "RPBE single point in our DFT code, with a search for lower electronic states, 2 runs (64 to 70 atoms): 138 to 172 s each on 16 vCPUs (AMD EPYC).", "rev-vdW-DF2 single point of a molecule in our DFT code, with a search for lower electronic states (6 atoms): 9 s on 8 vCPUs (AMD EPYC).", "RPBE single point of a molecule in our DFT code, with a search for lower electronic states (6 atoms): 5 s on 8 vCPUs (AMD EPYC).", "rev-vdW-DF2 single points on 3 structures in our DFT code, with a search for lower electronic states (70 atoms): 484 s on 16 vCPUs (AMD EPYC).", "RPBE single points on 3 structures in our DFT code, with a search for lower electronic states (70 atoms): 471 s on 16 vCPUs (AMD EPYC).", "r²SCAN+rVV10 force constants by finite differences in our DFT code, 4 runs (64 to 70 atoms): 807 to 5,671 s each on 16 vCPUs (AMD EPYC, Intel Xeon).", "r²SCAN+rVV10 force constants by finite differences in our DFT code (6 atoms): 61 s on 8 vCPUs (AMD EPYC)."]}